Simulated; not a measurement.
{"formula": "Tl2PaCl6", "space_group": "P2_1/c", "property": "relaxed structure and formation energy", "method": {"name": "r²SCAN+rVV10", "program": "dft", "known_error": "On compounds of Pa to Cm in our tests, with or without rVV10, it missed over 50 measured formation enthalpies by 0.07 to 0.08 eV per atom and 147 volumes by 2.2% on average. Its competing phases and elements may have used any of our builds. Put on one zero, their energies agreed within 0.13 meV per atom in nine of ten, but about one magnetic run in fifty ended in another state."}, "notes": ["The values with spin–orbit coupling rest on a further run, with no atom moved and the spins started along c. All the others leave it out. With Pa to Cm we haven't tested the coupling's effect on the formation energy against measurement, and it can differ much between functionals and between programs.", "The hull is built from a list of measured and predicted phases of these elements, in the same method. Most of those were relaxed by a learned potential and then loosely by DFT, which in a few left the potential's cell as it was.", "In our tests the cohesive energies of Th to Cm missed by up to 1 eV per atom.", "Without spin–orbit coupling, which lowers free atoms of Tl, Pb, Bi and Po, the cohesive energy is too high.", "A label such as Cl1 counts that element's sites, in the structure's order.", "The formation energy is relative to hcp Tl, tetragonal Pa and Cl₂ molecules.", "Few compounds of Pa have been made, so a missing competing phase is likelier than usual.", "A partly filled 5f shell has several states in r²SCAN, and a calculation can end in one that is up to 0.1 eV per atom above the lowest, with another gap and another ranking of the magnetic orders.", "The moments on protactinium are the spins alone, without the orbital moment, which opposes the spin and is usually as large or larger. The real moments on protactinium, and their order, may be quite different, or they may vanish.", "Protactinium has no stable isotope, so this crystal is radioactive.", "With spin–orbit coupling a gap in r²SCAN+rVV10 is usually too narrow, so it needn't be nearer the real one than the gap without.", "r²SCAN+rVV10 can choose the wrong magnetic order, or give one to a crystal that really has none."], "caution": "Some of these results are doubtful; see the notes after them.", "values": {"formation_energy_eV_per_atom": -1.845, "energy_above_hull_meV_per_atom": 0, "cohesive_energy_eV_per_atom": 4.01, "band_gap_eV": 1.34, "gap_is_direct": false, "least_direct_gap_eV": 1.37, "density_g_per_cm3": 5.2, "volume_Å3_per_atom": 30.27, "magnetic_order": "antiferromagnetic", "kind_of_order_is_decided_in_this_method": false, "net_moment_μB_per_formula_unit": 0.0, "formation_energy_with_spin_orbit_eV_per_atom": -1.802, "band_gap_with_spin_orbit_eV": 1.08, "dimensions_of_bonding": 3, "is_polar": false, "nearest_neighbours_Å": {"Pa–Cl": 2.64, "Tl–Cl": 3.21}, "neighbours": {"Tl": "8 Cl at 3.21 to 3.52 Å [1 more Cl at 4.04 Å]", "Pa": "6 Cl (4 at 2.64 and 2 at 2.65 Å) [PaCl₆ octahedron]", "Cl1": "1 Pa at 2.64 Å and 2 Tl at 3.22 and 3.25 Å", "Cl2": "1 Pa at 2.64 Å and 3 Tl (1 at 3.25, 1 at 3.45 and 1 at 3.52 Å)", "Cl3": "1 Pa at 2.65 Å and 3 Tl (1 at 3.21, 1 at 3.43 and 1 at 3.45 Å)"}, "lowest_mixture_of_other_formulas": [{"formula": "PaCl4", "space_group": "I4_1/amd", "share_of_atoms": 0.556, "formation_energy_eV_per_atom": -2.295, "structure_is_from": "the Materials Project"}, {"formula": "TlCl", "space_group": "Pm-3m", "share_of_atoms": 0.444, "formation_energy_eV_per_atom": -1.214, "structure_is_from": "the Materials Project"}], "energy_above_that_mixture_meV_per_atom": -31}, "structure": {"cell": {"a": 7.184, "b": 7.418, "c": 12.395, "beta": 124.42}, "sites": [["Tl", "4e", 0.2699, 0.0623, 0.7531], ["Pa", "2a", 0, 0, 0], ["Cl", "4e", 0.1788, 0.0081, 0.2536], ["Cl", "4e", 0.2355, 0.7058, 0.0351], ["Cl", "4e", 0.3356, 0.2014, 0.0368]], "relaxed_in": "r²SCAN+rVV10", "before_relaxation": {"source": "a calculated one from the Alexandria database", "space_group": "P2_1/c", "cell": {"a": 7.6, "b": 8.112, "c": 12.52, "beta": 120.71}, "sites": [["Tl", "4e", 0.311, 0.0846, 0.7696], ["Pa", "2a", 0, 0, 0], ["Cl", "4e", 0.0872, 0.0591, 0.2304], ["Cl", "4e", 0.2344, 0.7331, 0.0769], ["Cl", "4e", 0.327, 0.1754, 0.0431]]}}, "notes_on_the_results": {"notes": ["DFT reaches this structure both by itself and after a learned potential has taken the relaxation's first steps. No distortion of lower symmetry was looked for, except any that an order of spins or orbitals brings, so the crystal may be unstable against one.", "The crystal's relaxation moved far from the starting structure.", "Through its 8 Cl, Tl shares a face with 1 Pa, edges with 4 Tl and 2 Pa, and corners with 6 Tl and 1 Pa. Through its 6 Cl, Pa shares faces with 2 Tl, edges with 4 Tl, and corners with 2 Tl.", "The magnetic order is undecided, since the lowest states are too close to rank with confidence. The spins lie 7.2 Å or more apart and hardly couple, so they would be paramagnetic at all but the lowest temperatures.", "The gap depends on the order: in r²SCAN+rVV10 and on the same k-points, another state, with a net moment of 1.0 μB per formula unit, has a gap that is 0.07 eV narrower.", "The band gap is indirect, from the zone-boundary point k = (0, 0, 0.5) to the zone-boundary point k = (0.5, 0, 0). The least direct gap lies at the zone-boundary point k = (0.5, 0, 0). r²SCAN puts the filled 5f levels of protactinium too high and the empty ones too low, so the real gap may be much wider than r²SCAN's, as it was by 1.5 to 2 eV in our tests of three dioxides. Here k is in the reciprocal axes of the conventional cell."]}, "run_times": {"relaxation_and_ground_state": ["The learned potential PET-MAD, first guess at the structure, which DFT may not use (18 atoms): 14 s on 4 vCPUs (AMD EPYC).", "r²SCAN+rVV10 single point, 19 runs (spin-polarised): from 7 s (18 atoms, 24 k-points, light settings) to 22 s (36 atoms, 24 k-points, light settings) on 16 vCPUs (AMD EPYC), summing to 4.0 min.", "r²SCAN+rVV10 single point (18 atoms, 24 k-points, light settings): 11 s on 4 vCPUs (AMD EPYC).", "r²SCAN+rVV10 relaxation, 6 runs (18 atoms, spin-polarised): from 6 s (12 k-points, 2 steps) to 32 s (12 k-points, 8 steps) on 16 vCPUs (AMD EPYC), summing to 2.0 min.", "r²SCAN+rVV10 single point with band energies, 3 runs (18 atoms, spin-polarised): from 11 s (12 k-points, bands at 13 k-points) to 60 s (72 k-points, bands at 80 k-points) on 16 vCPUs (AMD EPYC), summing to 1.7 min.", "r²SCAN+rVV10+SOC single point with band energies, 2 runs (18 atoms, 12 k-points): 31 s (bands at 13 k-points) and 32 s (with a search for the band edges over many further k-points) on 16 vCPUs (AMD EPYC).", "Together these used 2.4 vCPU-hours."]}}